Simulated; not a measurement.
{"formula": "MgTiPd4Zn2", "space_group": "P4/mmm", "property": "electric field gradients and quadrupole couplings", "method": {"name": "r²SCAN", "program": "our DFT code", "known_error": "In our tests on 74 crystals, 83 quadrupole couplings of various elements lay typically 10% from the measured ones, and within 25% four times in five, though small ones can be far off."}, "notes": ["The gradients are for atoms at rest. Vzz is the tensor's principal value of largest size. A coupling is the size of eQVzz/h, for the isotope's tabulated quadrupole moment Q (Stone, IAEA, INDC(NDS)-0833, 2021). A site's number counts its element's sites in the structure's order.", "The gradient at Pd is what is left of large parts that cancel. In our repeats of gradients over 0.3 × 10²¹ V/m² that passed our other checks, our DFT code's and VASP's sizes differed by over a quarter at 3 of 36 sites of Pd and 12 of 55 of Pt."], "caution": "Some of these results are doubtful; see the notes after them.", "structure": {"cell": {"a": 4.477, "c": 5.863}, "sites": [["Mg", "1a", 0, 0, 0], ["Ti", "1d", 0.5, 0.5, 0.5], ["Pd", "4i", 0, 0.5, 0.2514], ["Zn", "1b", 0, 0, 0.5], ["Zn", "1c", 0.5, 0.5, 0]], "relaxed_in": "r²SCAN", "starting_structure": "a calculated one from the Open Quantum Materials Database"}, "values": {"sites": {"Mg": {"Vzz_1e21_V_per_m2": 0.23, "asymmetry": 0.0, "isotope": "25Mg", "quadrupole_coupling_size_MHz": 1.09, "highest_NQR_line_MHz": 0.327}, "Ti": {"Vzz_1e21_V_per_m2": 1.16, "asymmetry": 0.0, "isotope": "49Ti", "quadrupole_coupling_size_MHz": 6.93, "highest_NQR_line_MHz": 1.49}, "Pd": {"Vzz_1e21_V_per_m2": 4.13, "asymmetry": 0.01, "isotope": "105Pd", "quadrupole_coupling_size_MHz": 65.9, "highest_NQR_line_MHz": 19.8}, "Zn1": {"Vzz_1e21_V_per_m2": 1.87, "asymmetry": 0.0, "Vzz_axis": "along c (towards a neighbouring Mg)", "isotope": "67Zn", "quadrupole_coupling_size_MHz": 5.51, "highest_NQR_line_MHz": 1.65}, "Zn2": {"Vzz_1e21_V_per_m2": 1.44, "asymmetry": 0.0, "Vzz_axis": "along c (towards a neighbouring Ti)", "isotope": "67Zn", "quadrupole_coupling_size_MHz": 4.24, "highest_NQR_line_MHz": 1.27}}}, "ground_state": {"method": "r²SCAN", "program": "our DFT code", "energy_above_hull_meV_per_atom": 22, "magnetic_order": "none"}, "notes_on_the_results": {"notes": ["At Mg, Ti and Pd, a coarser mesh of k-points may change the gradient by up to a quarter, or by 0.04 × 10²¹ V/m² where it is small."]}, "run_times": {"this_property": ["Our DFT code, r²SCAN single point with electric field gradients (8 atoms, 3,240 k-points): 16 s on 16 vCPUs (AMD EPYC).", "Our DFT code, r²SCAN single point with electric field gradients (8 atoms, 1,568 k-points): 32 s on 4 vCPUs (AMD EPYC).", "Together these used 6.4 vCPU-minutes."]}}